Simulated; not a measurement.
{"formula": "MnB4", "space_group": "Pnnm", "property": "plasma frequency and Fermi velocity", "method": {"name": "r²SCAN", "program": "The DFT code and BoltzTraP2 26.3.1", "known_error": "In our tests on 28 metals, its plasma frequencies missed the measured ones by 13% in the median and were mostly too high, most of all in the magnets Fe and FeSn, at 1.7 and 2.6 times the measured."}, "notes": ["BoltzTraP2 interpolated the bands from 732 irreducible k-points. The sums over the Fermi surface are at 300 K, without spin–orbit coupling. The plasma frequency is Drude's, unscreened. All electrons are taken to have one mean free path λ, which isn't calculated. Correlations that make electrons heavier are left out.", "These are the figures of the magnetic order that is given, and can change much with that order.", "The remaining notes are on the crystal's structure and ground state.", "r²SCAN can give a metal moments that are too large, or that the real one lacks, and can choose the wrong order."], "structure": {"cell": {"a": 4.594, "b": 5.336, "c": 2.938}, "sites": [["Mn", "2a", 0, 0, 0], ["B", "4g", 0.1665, 0.3691, 0], ["B", "4g", 0.2345, 0.6835, 0]], "relaxed_in": "r²SCAN", "starting_structure": "a calculated one from the Materials Project"}, "values": {"plasma_frequency_eV": 2.52, "rms_fermi_velocity_1e5_m_per_s": 5.66, "resistivity_times_mean_free_path_1e-16_ohm_m2": 46.1, "lowest_plasma_frequency_eV": 1.52, "highest_plasma_frequency_eV": 3.06, "resistivity_times_mean_free_path_along_best_axis_1e-16_ohm_m2": 32.1, "resistivity_times_mean_free_path_along_worst_axis_1e-16_ohm_m2": 89.2}, "ground_state": {"method": "r²SCAN", "program": "dft", "energy_above_hull_meV_per_atom": 0, "magnetic_order": "antiferromagnetic"}, "notes_on_the_results": {"notes": ["The plasma frequency is 3.06 eV along b, 2.71 along a and 1.52 along c, with a root mean square of 2.52.", "The resistivity times λ is 32.1 × 10⁻¹⁶ Ω m² along b, 44.1 along a and 89.2 along c, with a harmonic mean of 46.1."]}, "run_times": {"this_property": ["r²SCAN single point with band energies, 3 runs (10 atoms, 1,232 k-points, spin-polarised): from 18 s (bands at 732 k-points) to 44 s (bands at 258 k-points) on 16 vCPUs (AMD EPYC), summing to 1.7 min.", "BoltzTraP2, band interpolation and Boltzmann transport, 2 runs (10 atoms, 4 bands): 6 s (258 irreducible k-points) and 7 s (732 irreducible k-points) on 4 vCPUs (AMD EPYC).", "Together these used 28 vCPU-minutes."]}}